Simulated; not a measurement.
{"property": "migration barrier of a dopant or an impurity", "host": "ZrO2", "host_structure": "monoclinic", "guest": "Na", "defect": "interstitial Na", "charge": 1, "unpaired_electrons": 0, "choice_of_charge": "Only this charge was tried. It needn't be the stable one at a given Fermi level.", "definition": "The highest point of the lowest path that was found on which the guest can travel without end in at least one direction, counted from the defect's lowest form (a form is a relaxed local minimum), at a fixed charge and spin. As for diffusion in equilibrium, the path needn't pass through that form, though a guest that starts there has to get out of it first. The guest may take a host atom's site while that atom stays beside it (within 3.3 Å for the lowest form, unless the path has a lower one, and about 4.7 Å on the way, or 0.3 Å more in the larger cell). It leaves out the energy to form the defect, and any trapping at others.", "method": "Plane-wave PAW DFT in our DFT code, on the host's r²SCAN lattice, with the supercell fixed and all atoms free. Forms were relaxed from many starts and joined by climbing-image elastic bands, in r²SCAN at 420 eV, in 96 sites with one mean-value k-point. The search then went on from its low forms and hops in 240 sites with the Γ point. In all it took 116 relaxations and 67 bands in r²SCAN. r²SCAN's barrier is from single points on the deciding structures, at 520 eV with one mean-value k-point. HSE06's adds to each of those the change from r²SCAN to HSE06 in the 96-site cell, where both relaxed the forms and the bands. HSE06 had no search of its own. The barrier has no spin polarisation. Single points at 420 eV, with the searches' k-points, then tested the lowest form and the highest saddle against r²SCAN's triplet and, if that lay under 2.5 eV above, against a start with opposite spins. Warnings about magnetism can come from those. A charged cell has a uniform background, and no correction, which would nearly cancel in a barrier. There is no zero-point, thermal, spin–orbit or added dispersion term.", "known_errors": "Against measured barriers of interstitials, r²SCAN missed 13 in covalent semiconductors, mostly silicon, by 0.11 eV on average (at worst 0.75 too low); 5 of H, Li and He in TiO₂, SnO₂ and In₂O₃ by 0.42 eV on average (at worst 1.15 too low); and 10 loosely measured ones, most in nitrides, by 0.43 eV on average (at worst 1.15 too low). HSE06 did about as well. None was of a halogen or in HfO₂, ZrO₂ or Al₂O₃, and a measured barrier can include trapping or be along a harder direction. The search can miss a lower form or path. A second one, with other random starts and twice the effort, moved 3 of 97 barriers by over 0.1 eV. VASP, on the same structures, came within 0.02 eV of 18 r²SCAN barriers of closed-shell defects in hosts with a gap, on average, and 0.11 at worst.", "migration_barrier_eV": {"r2SCAN": 2.46, "HSE06": 2.42}, "r2SCAN_barrier_is_for_travel": "within the (-1 0 2) plane", "directions": {"about": "These are r²SCAN's as relaxed, and those by extent count from form A. Directions and planes are in the conventional cell, and stand for their equivalents, which together may span more dimensions than one path does. All but the lowest had a lighter search, and so are upper bounds.", "r2SCAN_barriers_by_extent_of_travel_eV": {"within the (-1 0 2) plane": 2.45, "in all three dimensions": 2.59}}, "path": {"about": "Structures and energies here are r²SCAN's as relaxed, before the final single points, and energies count from form A. A letter stands for all of a form's copies by symmetry, and a hop may be taken either way. Up to five of the lowest forms are listed, with those on the path. Other atoms than those named may lie well off their sites.", "forms": {"A": {"r2SCAN_energy_eV": 0.0, "is": "Na between the sites. Nearest to the guest are 5 O at 2.05 to 2.26 Å and 1 Zr at 2.46 Å."}, "B": {"r2SCAN_energy_eV": 1.51, "is": "Na 0.7 Å from a site of Zr, with a displaced Zr atom 2.4 Å from it. Nearest to the guest are 3 O at 2.08 to 2.09 Å, 1 O at 2.34 Å, 1 Zr at 2.44 Å and 2 O at 2.54 to 2.59 Å."}, "C": {"r2SCAN_energy_eV": 2.05, "is": "Na between the sites. Nearest to the guest are 5 O at 2.07 to 2.30 Å and 1 O at 2.52 Å."}, "D": {"r2SCAN_energy_eV": 2.06, "is": "Na between the sites. Nearest to the guest are 5 O at 1.99 to 2.39 Å and 1 Zr at 2.44 Å."}, "E": {"r2SCAN_energy_eV": 2.18, "is": "Na between the sites. Nearest to the guest are 6 O at 2.06 to 2.47 Å and 1 Zr at 2.52 Å."}}, "hops": [{"hop": 1, "between": ["A", "E"], "largest_moves": "Zr by 1.5 Å", "r2SCAN_energies_along_it_eV": [0.0, 0.31, 1.49, 2.45, 2.18]}, {"hop": 2, "between": ["E", "B"], "largest_moves": "Na by 2.5 Å", "r2SCAN_energies_along_it_eV": [2.18, 2.29, 2.45, 2.26, 1.91, 1.6, 1.51], "is_the_highest": true}, {"hop": 3, "between": ["C", "B"], "largest_moves": "Na by 2.1 Å", "r2SCAN_energies_along_it_eV": [2.05, 2.14, 2.07, 1.87, 1.59, 1.51]}, {"hop": 4, "between": ["A", "C"], "largest_moves": "Zr by 1.4 Å and Na by 1.1 Å", "r2SCAN_energies_along_it_eV": [0.0, 0.23, 1.27, 2.26, 2.11, 2.05]}], "a_sequence_of_hops_that_repeats": [1, 2, 3, 4], "at_the_highest_saddle": "Nearest to the guest are 2 O at 1.98 to 2.03 Å and 3 O at 2.23 to 2.45 Å.", "in_HSE06": "Its value is from another path than this one, which comes close in r²SCAN."}, "r2SCAN_as_relaxed_by_sites_in_the_supercell_eV": {"96": 2.54, "240": 2.45, "96, for the larger cell's form and saddle": 2.46}, "structures": {"about": "The cells are the host's r²SCAN ones. The atoms are those within 4.5 Å of the guest, in Å from it, as r²SCAN relaxed them. The saddle needn't lie beside the lowest form.", "space_group": "P2_1/c (14)", "conventional_cell_ang": [[5.154, 0.0, 0.0], [0.0, 5.226, 0.0], [-0.872, 0.0, 5.259]], "supercell_ang": [[-3.41, 10.451, -10.518], [3.41, 10.451, 10.518], [14.59, 0.0, 5.259]], "lowest_form": ["Na 0.00 0.00 0.00", "O 1.12 -1.61 -0.59", "O 0.59 1.17 -1.58", "O -1.82 -1.06 0.49", "O 0.02 1.92 1.13", "O 0.55 -0.66 2.09", "Zr -1.30 0.47 2.04", "O -2.27 1.46 0.23", "Zr 2.37 -0.01 -1.32", "O -1.32 -1.11 -2.13", "Zr -0.72 2.67 -0.80", "Zr -0.70 -2.71 -0.82", "Zr 1.79 -2.20 1.40", "Zr -2.97 -0.02 -1.20", "O 2.87 1.46 0.17", "O -1.82 1.56 -2.41", "O 0.06 -3.28 1.11", "Zr -0.25 0.45 -3.43", "O 3.38 -1.06 0.40", "O 1.51 -0.65 -3.17", "Zr 1.75 3.03 1.41", "O 1.00 3.72 -0.49", "O -0.42 1.10 3.81", "O -2.27 -1.12 3.12", "O 2.43 1.54 2.81", "Zr 1.34 -0.02 4.03", "Zr -3.39 -2.19 1.43", "O -2.79 1.60 2.90", "O 2.90 -1.14 3.03", "O -2.28 -3.76 0.19", "Zr 4.02 0.43 1.82", "O 3.35 1.54 -2.47", "O -4.13 -1.54 -0.50", "O 0.47 -4.20 -1.51"], "highest_saddle": ["Na 0.00 0.00 0.00", "O -1.86 0.30 0.61", "O 1.75 -0.72 -0.73", "O 0.92 0.46 1.98", "O -0.99 -0.03 -2.13", "O 0.40 -2.09 1.21", "O 0.81 2.01 -1.43", "Zr 0.53 -1.42 -2.17", "Zr -0.90 1.62 1.94", "Zr 2.16 -1.21 1.41", "Zr -2.69 1.07 -1.19", "Zr 2.69 1.10 -1.26", "O 0.34 3.06 1.14", "O -1.97 2.67 0.15", "O -2.09 -2.72 0.25", "O 1.68 0.21 -3.09", "Zr -3.07 -1.16 1.38", "O -1.92 -0.05 3.11", "O 0.83 -3.27 -1.54", "Zr -0.37 3.67 -0.81", "Zr 0.02 1.54 -3.45", "O 3.77 0.04 0.38", "O -1.49 2.62 -2.46", "O -1.34 -2.59 -2.62", "O -3.86 -0.48 -0.57", "Zr -0.77 -3.63 1.73", "O 3.23 2.55 0.16", "O 3.25 -2.74 0.19", "O -0.09 2.14 3.79", "O 3.24 -0.10 3.00", "Zr 1.66 1.04 3.97"]}, "warnings_in_any_run_including_those_set_aside": {"cutoff_below_recommended": "The cutoff of 420 eV is below the recommended 500 eV.", "neb_end_point": "The last end point is at least 2.078 eV higher than another geometry on the same side of the energy maximum, so the barrier from this end point is underestimated.", "lost_moment": "An atom or the cell lost its initial magnetic moment."}, "run_times": ["a first look at one charge, with several r²SCAN relaxations side by side, in our DFT code (97 atoms): 206 s on 16 vCPUs (AMD EPYC).", "a stretch of the search, which is many r²SCAN relaxations and elastic bands, in our DFT code, 2 runs (97 to 241 atoms): 3,320 to 5,724 s each on 16 vCPUs (AMD EPYC).", "r²SCAN single point, in our DFT code, 2 runs (97 atoms): 23 to 29 s each on 16 vCPUs (AMD EPYC).", "r²SCAN single point, at the higher cutoff and on the finer mesh, in our DFT code, 6 runs (241 atoms): 68 to 90 s each on 16 vCPUs (AMD EPYC).", "relaxations in r²SCAN and then in HSE06, in our DFT code (97 atoms): 93 s on 16 vCPUs (AMD EPYC).", "elastic bands in r²SCAN and then in HSE06, with their ends' relaxations, in our DFT code, 5 runs (97 atoms): 314 to 692 s each on 16 vCPUs (AMD EPYC).", "HSE06 single point, in our DFT code (97 atoms): 148 s on 16 vCPUs (AMD EPYC).", "r²SCAN single points that test a closed shell against spin-polarised states, in our DFT code, 3 runs (97 to 241 atoms): 64 to 194 s each on 16 vCPUs (AMD EPYC)."]}